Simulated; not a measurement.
{"formula": "Ag2MgGeO4", "space_group": "I-4", "property": "point defect", "of": {"defect": "Sb on Ge's site"}, "method": {"name": "HSE06 supercell at one k-point, with the atoms held where r²SCAN left them after a search in PBEsol, and corrected for its size", "program": "VASP 6.6.1, with our DFT code for the band gap and the permittivities, and pydefect 0.10.1 for the correction", "known_error": "Twenty donors' levels were 0.13 eV from measured ones on average, but the eight deeper than 0.1 eV were 0.3 off and the worst 1.2."}, "notes": ["Charges from +1 to −1 were calculated, in a supercell of 64 atoms whose images lie 10.1 Å apart. There, at one mean-value k-point, away from Γ, VASP relaxed eight defect structures with PBEsol, and then, with r²SCAN, the best at each charge that the defect held. A relaxation stops, often at its first step in the second functional, once it is predicted to gain under 4 meV more in the first or 8 meV in the second, and that gain is counted. One that runs out of steps may have up to 50 meV left. The size correction (after Kumagai and Oba) uses a static permittivity of 8.4 to 12.4 by axis.", "Only the nearest neighbours are listed, so longer bonds may be left out.", "A shallow level's depth isn't the hybrid's own, since the model takes its mass and permittivity from the study in r²SCAN.", "The remaining notes are on the crystal's structure and ground state.", "r²SCAN puts Cu's and Ag's filled d levels too high, so such a compound's gap is typically 0.8 to 1.5 eV too narrow, and can close."], "values": {"host_band_gap_eV": 1.98, "stable_charges": [1, 0], "transition_levels": [{"charges": "+1/0", "above_valence_band_eV": 1.93, "below_conduction_band_eV": 0.05, "kind": "shallow donor"}]}, "structure": {"cell": {"a": 5.054, "c": 8.599}, "sites": [["Ag", "2a", 0, 0, 0], ["Ag", "2c", 0, 0.5, 0.25], ["Mg", "2b", 0, 0, 0.5], ["Ge", "2d", 0, 0.5, 0.75], ["O", "8g", 0.1624, 0.2665, 0.6324]], "relaxed_in": "r²SCAN", "starting_structure": "a calculated one from the Alexandria database"}, "ground_state": {"method": "r²SCAN", "program": "our DFT code", "energy_above_hull_meV_per_atom": 42, "magnetic_order": "none"}, "notes_on_the_results": {"notes": ["VASP then ran HSE06 on three of the defect's structures and on the perfect cell, with the atoms held. Those are the states that were stable in r²SCAN or might become so, and the hybrid hasn't tested any other charge. The valence-band top is the perfect cell's highest level, moved by r²SCAN's step from its k-point to the true top, and the gap of 2.0 eV is HSE06's by our DFT code.", "As the Fermi level rises through the gap, the defect's charge goes from +1 to 0. (+1/0) is shallow: no deeper state of its electron was found, and a hydrogen-like model with a calculated band mass of 0.31 free-electron masses binds it by roughly 0.047 eV. No negative state was found to be stable in the gap (though the crossing (+1/−1) lies only 0.40 eV inside the conduction band).", "Counting from the valence-band top, the study from r²SCAN's energies, in the same gap, has (+1/0) shallow, about 0.047 eV from the conduction-band bottom by a hydrogen-like model.", "At a charge of +1, it has 4 O at 1.89 Å, where Ge had 4 O at 1.76 Å.", "At a charge of −1 the extra electrons spread widely from each of the search's usual starting structures that settled in PBEsol, whose conduction band lies too low. So two distorted starting structures were relaxed again at a k-point where that band lies 0.96 eV higher. The lowest structure that kept those electrons localised was relaxed in r²SCAN at the usual k-point, and kept them there too."]}, "run_times": {"this_property": ["Our DFT code, r²SCAN single point (8 atoms, 75 k-points): 3 s on 4 vCPUs (AMD EPYC 9R05).", "Our DFT code, HSE06 single point with band energies (8 atoms, 128 k-points, bands at 1 k-point): 35 s on 16 vCPUs (Intel Xeon).", "Our DFT code, r²SCAN single point with band energies (8 atoms, 6×6×6 k-mesh, bands at 4 k-points): 6 s on 4 vCPUs (Intel Xeon 6975P-C).", "Our DFT code, r²SCAN DFPT Γ-point phonons, permittivity and Born charges with their ground state (8 atoms, 6×6×6 k-mesh, further k-points of its own for the field's response): 1.9 min on 4 vCPUs (AMD EPYC 9R45).", "pydefect, finite-size charge corrections, 10 runs: 2 to 3 s each on 4 vCPUs (AMD EPYC), summing to 22 s.", "Its runs, timed or not, include those on the perfect crystal, and the semilocal search for the defect's structures."]}}